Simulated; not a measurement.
{"formula": "C6H8FeN10O2S2", "space_group": "C2/c", "property": "band gap", "method": {"name": "HSE06, without phonons or spin–orbit coupling", "program": "dft", "known_error": "In our tests on 44 magnetic insulators of 3d metals, HSE06 missed the measured gap, mostly an edge of absorption, by 0.7 eV on average, and was usually too wide."}, "notes": ["HSE06 can hold up moments and open a false gap in a compound that is really a metal, as many with one d electron or a mixed valence are.", "Coordinates of k are in the reciprocal axes of the conventional cell.", "The remaining notes are on the crystal's structure and ground state.", "Without a U, r²SCAN+rVV10 can turn an insulating salt or complex with moments into a metal.", "r²SCAN+rVV10 can give a metal moments that are too large, or that the real one lacks, and can choose the wrong order."], "caution": "The crystal's structure or ground state is in some doubt; see the notes after the results.", "values": {"band_gap_eV": 0.84, "gap_type": "direct", "valence_top_at": "Γ", "conduction_bottom_at": "Γ", "least_direct_gap_eV": 0.84}, "structure": {"cell": {"a": 21.914, "b": 5.615, "c": 11.437, "beta": 99.34}, "sites": [["Fe", "4c", 0.25, 0.25, 0], ["C", "8f", 0.1105, 0.1214, 0.0039], ["C", "8f", 0.1158, 0.1758, 0.6278], ["C", "8f", 0.1483, 0.4225, 0.355], ["O", "8f", 0.2484, 0.0204, 0.8523], ["N", "8f", 0.0133, 0.0729, 0.5384], ["N", "8f", 0.0756, 0.0386, 0.5537], ["N", "8f", 0.1689, 0.0816, 0.046], ["N", "8f", 0.1723, 0.1062, 0.6244], ["N", "8f", 0.1949, 0.4838, 0.898], ["H", "8f", 0.0917, 0.2552, 0.9409], ["H", "8f", 0.1011, 0.3209, 0.6789], ["H", "8f", 0.2266, 0.0448, 0.7718], ["H", "8f", 0.2342, 0.3602, 0.6411], ["S", "8f", 0.0832, 0.3085, 0.2957]], "relaxed_in": "r²SCAN+rVV10", "starting_structure": "a measured one from the Crystallography Open Database"}, "ground_state": {"method": "r²SCAN+rVV10", "program": "dft", "energy_above_hull_meV_per_atom": 338, "band_gap_eV": 0.0, "magnetic_order": "ferromagnetic", "kind_of_order_is_decided_in_this_method": false}, "notes_on_the_results": {"notes": ["Both edges belong to the minority spin.", "The valence bands are as high at the zone-boundary point k = (1, 0, 0), to within 0.01 eV.", "The structure was relaxed as a metal's, since r²SCAN+rVV10 leaves it no gap.", "The remaining notes are on the crystal's structure and ground state.", "The magnetic order is undecided, since the lowest states are too close to rank with confidence.", "The ground state's Fermi level lies about 0.3 eV above a gap of about 1.3 eV, with 2 electrons between them for every 58 atoms, and about 0.9 eV below a gap of about 1.4 eV, with 8 holes between them for every 58 atoms."]}, "run_times": {"this_property": ["HSE06 single point with band energies, 3 runs (58 atoms, 25 k-points, spin-polarised): from 2.2 min to 2.4 min (both of those: bands at 9 k-points) on 32 vCPUs (AMD EPYC), summing to 6.9 min.", "PBEsol+U single point, 2 runs (58 atoms, 9 k-points, spin-polarised): 32 to 42 s each on 4 vCPUs (AMD EPYC).", "PBEsol+U search for the lowest filling of the orbitals (58 atoms, 9 k-points, spin-polarised, light settings): 5.2 min on 4 vCPUs (AMD EPYC).", "Together these used 4.1 vCPU-hours."]}}